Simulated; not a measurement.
{"formula": "Ru2TiSn", "space_group": "Fm-3m", "property": "surface energy and band edges", "of": {"face": "(1 0 0)", "termination": "half a plane of Ru, with TiSn at 1.56 Å beneath it as cut"}, "method": {"name": "r²SCAN on a slab, with HSE06 for the band edges that are marked so", "program": "dft", "known_error": "In our tests on ten faces, ionisation energies were on average 0.4 eV off in HSE06 and 0.8 in r²SCAN, and up to 1.1 and 1.7 too low (MgO), and seven faces' affinities 0.3 and 0.4 eV off on average, and up to 0.9 and 1.2; the surface energy is untested."}, "notes": ["The band edges given are the crystal's own.", "The surface stress is rough: in our test on one face of a metal, it went from 0.8 to 1.9 N/m with the mesh and the thickness.", "The cut leaves half of one plane on each side, and a face that ends in a whole plane can have very different values.", "The cut breaks 20.5 Ru–Sn (2.71 Å), 20.5 Ru–Ti (2.71 Å) and 10.2 Ti–Sn (3.13 Å) bonds per nm², besides 20.5 Ru–Ru (3.13 Å) contacts, for the two new faces together.", "The slab is bare and stoichiometric. A learned potential (PET-OMat) chose its cut and starting positions, from which r²SCAN relaxed it, with its middle held. A reconstruction may have been missed.", "The values leave out spin–orbit coupling.", "The remaining notes are on the crystal's structure and ground state.", "In an intermetallic compound, boride, carbide or silicide of a transition metal, the gap in r²SCAN can be too wide as well as too narrow."], "caution": "Some of these results are doubtful; see the notes after them.", "structure": {"cell": {"a": 6.252}, "sites": [["Ru", "8c", 0.25, 0.25, 0.25], ["Ti", "4a", 0, 0, 0], ["Sn", "4b", 0.5, 0.5, 0.5]], "relaxed_in": "r²SCAN", "starting_structure": "a calculated one from the Materials Cloud three-dimensional crystals database, as copied in the data set Massive Atomic Diversity", "slab": {"atoms": 56, "thickness_A": 21.9, "surface_cell": {"a": 6.25, "b": 6.25, "gamma": 90.0}}}, "values": {"surface_energy_J_per_m2": 2.6, "ionisation_energy_eV": 3.13, "electron_affinity_eV": 2.98, "ionisation_energy_hse06_eV": 3.05, "electron_affinity_hse06_eV": 2.38, "work_function_eV": 3.47, "gap_at_face_eV": 0.0, "tensile_surface_stress_averaged_over_directions_N_per_m": 2.0, "outer_atoms_move_out_from_slab_middle_A": {"Ru": -0.27}}, "ground_state": {"method": "r²SCAN", "program": "dft", "energy_above_hull_meV_per_atom": 0, "magnetic_order": "none"}, "notes_on_the_results": {"notes": ["The face has states of its own at the Fermi level. Moments or a larger reconstruction could open a gap and lower the energy.", "In the slab's middle the Fermi level lies 0.3 eV under the crystal's gap. In a thick crystal, charge would pass between the face and the inside and bend the bands, so the ionisation energy and the affinity may be too low by about as much.", "The band edges in HSE06 rest on its gap for the crystal, of 0.67 eV. In our tests on eight semiconductors of Ru or Ir, HSE06's gaps were 0.3 eV wider than measured on average, and r²SCAN's were the nearer in six.", "HSE06 was run on a mesh that is coarse for a slab with no gap, so its band edges are less sure.", "Another cut of this face gives 2.77 J/m², as the mean of its two sides."]}, "run_times": {"this_property": ["The learned potential PET-OMat, first guess at the structure, which DFT may not use (4 atoms): 11 s on 4 vCPUs (Intel Xeon).", "The learned potential PET-OMat, screening and relaxations of candidate slabs, 3 runs (at most 128 atoms): from 24 s (1 face) to 77 s (8 faces) on 16 vCPUs, summing to 2.2 min.", "r²SCAN relaxation in a fixed cell, 17 runs (cell with vacuum): from 9 s (28 atoms, 20 k-points, 4 steps) to 4.7 min (48 atoms, 45 k-points, 7 steps) on 16 vCPUs, summing to 15 min.", "r²SCAN relaxation in a fixed cell (16 atoms, 25 k-points, cell with vacuum, 6 steps): 20 s on 4 vCPUs (AMD EPYC).", "r²SCAN single point, 18 runs: from 16 s (16 atoms, 169 k-points, cell with vacuum) to 4.3 min (48 atoms, 104 k-points, cell with vacuum) on 16 vCPUs, summing to 18 min.", "r²SCAN single point, 14 runs: from 8 s (4 atoms, 490 k-points) to 82 s (32 atoms, 15 k-points, cell with vacuum) on 4 vCPUs (AMD EPYC), summing to 6.9 min.", "HSE06 single point (4 atoms, 6×6×6 k-mesh): 5 s on 16 vCPUs (AMD EPYC).", "HSE06 single point with band energies (4 atoms, 6×6×6 k-mesh, bands at 2 k-points): 9 s on 16 vCPUs (Intel Xeon).", "r²SCAN single point with band energies, 2 runs (4 atoms, bands at 1 k-point): 4 s (6×6×6 k-mesh) and 5 s (7×7×7 k-mesh) on 4 vCPUs (AMD EPYC).", "HSE06 single point, 6 runs (cell with vacuum): from 51 s (16 atoms, 25 k-points) to 5.7 min (40 atoms, 16 k-points) on 16 vCPUs, summing to 15 min.", "Together these used 14 vCPU-hours.", "These runs were for 6 cuts of its faces together."]}}